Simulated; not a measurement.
{"material": "amorphous SiO₂/largely crystalline HfO₂ with an oxide layer of 50% Sm and 50% Ti", "family": "dipole layers between amorphous silica and largely crystalline hafnia", "design": {"dopant": "Ti", "codopant": "Sm", "share": 50}, "added_cations_1e14_per_cm2": {"Sm": 3.63, "Ti": 3.63}, "method": "Learned potentials made this structure. NEP89 quenched the two films, and PET-MAD relaxed them, and then, with every mass set to 25 u, melted the middle of the stack at 5000 K, held it at 3200 K for 4.5 ps, cooled it to 1400 K in 9 ps and then to 100 K, and relaxed it. r²SCAN in our DFT code at 500 eV (PAW, Γ point, dipole correction) then relaxed it for up to 12 steps, towards 0.12 eV/Å. Atoms tagged 0 stayed where the potentials put them, and those tagged 2 moved as one body. The undoped stacks' and crystalline oxides' values were calculated beforehand in our DFT code, with the same PAW files. A threshold shift is the vacuum step of a blank, which is the same stack with a layer of HfO₂, less this stack's. The learned potential is poor for open 4f shells, so it melted Y in place of Sm, and only the DFT relaxation tells the two apart. There Sm is trivalent, with its 4f electrons held in the core, so their levels are left out of the gap.", "check_against_measurements": "This method missed its check: for six elements, differences between mean shifts were 0.32 V off, where 0.25 was allowed and predicting no change gives 0.44. That supports a large change's direction, and not its size. The other quantities are unchecked. No measured shift was compared for Sm. Measured with Ti alone, in other stacks: about +0.25 V for 1 nm of its oxide (Maeng et al., Applied Physics Letters 96, 082905, 2010).", "limits": "There is no silicon channel, gate metal or fixed charge, and the layer was put at the interface by hand. The potentials have no explicit long-range electrostatics. PET-MAD's energies favour large dipoles more than r²SCAN's do, so it probably exaggerates differences between layers. The slab's free faces can set its gap. The melt's height is fixed by an assumed volume for each oxide, which the added thickness mostly repeats.", "note": "This is one small glass. Its step scatters from glass to glass by 0.6 to 1.2 V, depending on the layer, so only the mean of many is a prediction. A state's shares are as our DFT code divides it among the atoms, and another division would give other shares.", "caution": "Some of these results are doubtful; see the notes after them.", "zero_of_the_shifts": "The blank only adds HfO₂ to HfO₂, which should shift nothing, yet its vacuum step lies 0.26 ± 0.05 V from that of the stack with no layer, for an unknown cause. So the zero of these shifts is unsure by about that much, and those from the blank were mostly more negative than the measured ones. This layer's mean shift is negative from the blank and positive from the stack with no layer, so the calculation doesn't show which way it moves a threshold.", "threshold_shift_of_all_cells_V": {"mean": -0.202, "standard_error": 0.065, "cells": 126, "mean_from_the_stack_with_no_layer": 0.062}, "r2SCAN": {"vacuum_step_hafnia_less_silica_eV": -0.827, "slab_gap_eV": 3.172, "highest_filled_state_shares": {"O": 0.95, "Si": 0.0, "Hf": 0.05, "Ti": 0.0, "Sm": 0.0}, "lowest_empty_state_shares": {"O": 0.2, "Si": 0.02, "Hf": 0.0, "Ti": 0.77, "Sm": 0.0}, "threshold_shift_V": 0.03, "largest_force_left_eV_per_angstrom": 0.488, "dopants": {"Sm": {"effective_coordination_number": 5.81, "oxygen_bond_angstrom": 2.366, "share_of_its_oxygens_on_Si": 0.32, "share_of_its_oxygens_on_Hf": 0.74}, "Ti": {"effective_coordination_number": 3.91, "oxygen_bond_angstrom": 1.817, "share_of_its_oxygens_on_Si": 0.5, "share_of_its_oxygens_on_Hf": 0.36}}, "Si_O_Si_bridges": 40, "oxygens_on_one_Si": 17, "O_O_bonds": 0}, "structure_from_the_learned_potentials": {"cell_angstrom": [10.5, 10.5, 29.0], "elements": "O Si O O Si O O O Si O O O Si Si O O Si O O Si Si Si O O O O O O O Si Si O O Si O Si Si O Si O O O O O O O Si O O Si O Si O Si O Si O O O Si O O O Si O O Si Si O O O O O O Hf O O Hf O Hf O Hf O O Hf O O O O O O Hf O O Hf Hf O O Hf O Hf O O O O O O Hf Hf Hf O Hf O Hf Hf O Hf O O O O Hf O O O Hf Hf O O Hf O O O Hf O O Hf O O O Hf O O O Ti O Sm O Ti Sm O O O O O O O Ti O Sm O O O O Ti Sm", "tags": "1110100111100111100000000110110111001101000010001111101001101001000010112221222212112121221121211111221121111122211211221122122112221211122212211111111111111111111111", "positions_angstrom": [[3.457, 7.861, 12.665], [10.44, 9.088, 11.595], [6.02, 6.226, 9.064], [5.727, 4.44, 7.25], [3.522, 8.643, 14.095], [9.86, 3.636, 5.85], [4.069, 10.345, 7.589], [7.637, 7.932, 10.396], [9.932, 1.15, 13.378], [6.812, 3.744, 9.491], [7.295, 9.115, 12.765], [3.89, 1.062, 5.246], [5.192, 7.603, 6.034], [6.179, 2.452, 10.178], [1.876, 6.352, 10.762], [3.503, 5.473, 8.839], [2.707, 7.696, 11.2], [2.062, 2.992, 5.599], [9.553, 6.292, 6.008], [6.739, 4.906, 8.408], [4.602, 10.347, 6.044], [10.162, 10.208, 6.476], [0.714, 2.523, 7.786], [4.682, 3.587, 5.162], [3.867, 2.398, 7.505], [9.591, 7.795, 12.245], [0.66, 1.552, 14.363], [0.279, 1.008, 5.679], [9.152, 2.449, 9.499], [8.544, 8.685, 9.299], [3.622, 2.554, 5.885], [1.505, 8.801, 11.235], [4.95, 3.01, 11.067], [7.901, 7.875, 11.999], [6.201, 0.14, 6.211], [4.479, 6.776, 8.878], [5.134, 9.512, 16.398], [0.797, 1.252, 10.061], [4.22, 1.172, 8.531], [3.259, 1.28, 9.788], [7.399, 4.626, 5.274], [4.439, 8.884, 5.336], [8.222, 4.952, 7.721], [5.248, 6.187, 5.24], [5.727, 1.329, 9.124], [1.017, 6.368, 7.716], [5.783, 4.693, 5.658], [9.318, 7.638, 8.344], [7.309, 6.437, 12.46], [7.951, 5.006, 12.807], [10.362, 10.245, 12.69], [2.073, 2.143, 10.488], [9.842, 2.205, 12.129], [8.778, 4.847, 6.175], [7.326, 1.948, 11.24], [7.301, 9.563, 6.714], [8.658, 9.953, 5.935], [6.977, 2.554, 16.47], [2.914, 7.847, 15.376], [10.303, 7.266, 7.1], [6.784, 3.985, 13.348], [10.142, 0.188, 8.03], [4.367, 7.405, 7.405], [8.776, 2.744, 11.073], [7.586, 9.566, 8.317], [0.325, 8.695, 6.446], [10.347, 1.604, 8.798], [0.586, 2.57, 6.171], [8.599, 4.319, 11.468], [6.732, 8.081, 6.311], [9.612, 9.485, 10.249], [3.916, 7.767, 10.069], [8.749, 9.408, 21.823], [5.25, 6.686, 22.023], [1.751, 8.16, 23.408], [9.485, 8.036, 18.6], [3.492, 1.764, 23.832], [10.497, 0.323, 22.302], [5.243, 4.156, 21.826], [10.497, 5.572, 22.309], [2.843, 3.089, 15.117], [5.252, 8.159, 23.413], [1.939, 5.461, 18.238], [5.051, 5.273, 18.172], [6.998, 0.322, 22.309], [4.008, 7.691, 19.263], [6.996, 1.761, 23.837], [9.491, 2.937, 17.828], [10.5, 9.455, 23.775], [1.748, 6.685, 22.02], [5.233, 7.967, 16.949], [8.801, 3.976, 19.632], [1.746, 1.436, 22.016], [7.124, 2.812, 19.347], [8.744, 2.908, 23.413], [0.04, 1.408, 18.644], [3.63, 0.163, 20.067], [3.527, 4.7, 20.254], [3.353, 0.923, 18.286], [6.934, 0.15, 20.163], [1.744, 2.907, 23.41], [7.003, 9.455, 23.786], [3.584, 10.213, 16.53], [8.552, 1.192, 14.162], [3.499, 7.015, 23.832], [8.692, 0.368, 18.153], [6.492, 10.398, 16.111], [5.372, 4.001, 19.723], [6.882, 1.248, 17.964], [3.432, 6.828, 17.569], [10.496, 1.76, 23.833], [3.498, 5.572, 22.307], [8.749, 6.686, 22.021], [2.591, 1.498, 13.902], [1.678, 4.098, 19.745], [8.747, 1.438, 22.02], [1.557, 9.258, 16.111], [1.628, 7.889, 17.559], [3.502, 9.458, 23.784], [0.001, 7.013, 23.837], [5.306, 10.327, 18.122], [8.631, 9.475, 19.694], [5.255, 9.406, 21.827], [5.248, 1.434, 22.023], [6.962, 5.261, 20.121], [8.751, 8.159, 23.41], [6.997, 5.571, 22.311], [0.026, 5.447, 20.044], [4.968, 9.193, 14.602], [3.497, 0.322, 22.306], [6.987, 4.204, 23.787], [1.754, 9.407, 21.823], [3.677, 5.478, 15.938], [5.244, 2.91, 23.412], [6.95, 8.185, 19.508], [10.317, 0.11, 20.16], [5.217, 9.149, 19.802], [8.738, 4.158, 21.829], [7.002, 7.012, 23.838], [1.744, 4.156, 21.826], [0.083, 6.488, 18.172], [10.49, 4.204, 23.783], [3.493, 4.207, 23.784], [1.35, 5.807, 13.908], [10.374, 6.579, 14.56], [4.012, 4.657, 13.235], [8.626, 4.091, 16.121], [10.353, 5.843, 16.2], [1.791, 5.368, 9.234], [6.669, 0.243, 13.957], [6.881, 5.277, 16.207], [4.768, 2.468, 18.231], [4.827, 1.763, 13.699], [0.1, 8.322, 15.085], [8.777, 5.373, 18.128], [2.504, 9.958, 14.1], [2.016, 2.389, 18.728], [2.777, 4.844, 14.552], [2.365, 2.094, 12.084], [5.248, 3.917, 16.395], [9.02, 5.243, 14.014], [10.45, 2.864, 20.131], [1.329, 0.294, 17.461], [1.796, 3.667, 9.966], [5.153, 3.342, 12.817], [6.887, 6.558, 18.053]]}, "structure_after_r2SCAN": {"cell_angstrom": [10.5, 10.5, 29.0], "elements": "O Si O O Si O O O Si O O O Si Si O O Si O O Si Si Si O O O O O O O Si Si O O Si O Si Si O Si O O O O O O O Si O O Si O Si O Si O Si O O O Si O O O Si O O Si Si O O O O O O Hf O O Hf O Hf O Hf O O Hf O O O O O O Hf O O Hf Hf O O Hf O Hf O O O O O O Hf Hf Hf O Hf O Hf Hf O Hf O O O O Hf O O O Hf Hf O O Hf O O O Hf O O Hf O O O Hf O O O Ti O Sm O Ti Sm O O O O O O O Ti O Sm O O O O Ti Sm", "tags": "1110100111100111100000000110110111001101000010001111101001101001000010112221222212112121221121211111221121111122211211221122122112221211122212211111111111111111111111", "positions_angstrom": [[3.456, 7.776, 12.527], [10.396, 9.026, 11.563], [6.022, 6.233, 9.054], [5.727, 4.44, 7.25], [3.389, 8.342, 14.047], [9.86, 3.636, 5.85], [4.069, 10.345, 7.589], [7.604, 7.906, 10.398], [9.824, 0.99, 13.425], [6.76, 3.76, 9.513], [7.314, 8.96, 12.851], [3.89, 1.062, 5.246], [5.192, 7.603, 6.034], [6.138, 2.444, 10.172], [1.841, 6.341, 10.7], [3.514, 5.462, 8.836], [2.662, 7.693, 11.112], [2.062, 2.992, 5.599], [9.553, 6.292, 6.008], [6.739, 4.906, 8.408], [4.602, 10.347, 6.044], [10.162, 10.208, 6.476], [0.714, 2.523, 7.786], [4.682, 3.587, 5.162], [3.867, 2.398, 7.505], [9.586, 7.703, 12.106], [0.556, 1.469, 14.363], [0.279, 1.008, 5.679], [9.133, 2.415, 9.486], [8.519, 8.671, 9.309], [3.622, 2.554, 5.885], [1.466, 8.802, 11.176], [4.871, 2.91, 11.055], [7.917, 7.767, 11.997], [6.201, 0.14, 6.211], [4.479, 6.776, 8.878], [4.99, 8.583, 16.566], [0.774, 1.265, 10.081], [4.22, 1.172, 8.531], [3.231, 1.229, 9.766], [7.399, 4.626, 5.274], [4.439, 8.884, 5.336], [8.222, 4.952, 7.721], [5.248, 6.187, 5.24], [5.723, 1.335, 9.09], [1.017, 6.368, 7.716], [5.783, 4.693, 5.658], [9.318, 7.638, 8.344], [7.35, 6.31, 12.46], [7.851, 4.819, 12.761], [10.311, 10.091, 12.767], [2.08, 2.122, 10.485], [9.69, 2.008, 12.167], [8.778, 4.847, 6.175], [7.278, 1.863, 11.171], [7.301, 9.563, 6.714], [8.658, 9.953, 5.935], [6.602, 1.414, 16.404], [2.544, 7.316, 14.946], [10.303, 7.266, 7.1], [6.642, 3.801, 13.155], [10.142, 0.188, 8.03], [4.367, 7.405, 7.405], [8.724, 2.626, 11.059], [7.586, 9.566, 8.317], [0.325, 8.695, 6.446], [10.347, 1.604, 8.798], [0.586, 2.57, 6.171], [8.609, 4.2, 11.457], [6.732, 8.081, 6.311], [9.563, 9.513, 10.25], [3.87, 7.797, 9.994], [8.533, 8.329, 21.938], [5.034, 5.607, 22.138], [1.535, 7.081, 23.523], [9.153, 6.797, 18.701], [3.276, 0.685, 23.947], [10.28, -0.756, 22.417], [5.027, 3.077, 21.941], [10.281, 4.493, 22.424], [2.775, 2.833, 15.139], [5.036, 7.08, 23.528], [1.727, 4.35, 18.379], [4.915, 4.346, 18.324], [6.782, -0.757, 22.424], [3.759, 6.779, 19.694], [6.78, 0.682, 23.952], [8.842, 1.536, 17.944], [10.284, 8.376, 23.89], [1.532, 5.606, 22.135], [4.982, 7.106, 17.286], [8.477, 2.861, 19.75], [1.53, 0.357, 22.131], [6.761, 1.743, 19.473], [8.528, 1.829, 23.528], [-0.218, 0.279, 18.775], [3.417, -0.795, 20.188], [3.286, 3.793, 20.344], [3.155, -0.016, 18.421], [6.819, -0.902, 20.281], [1.528, 1.828, 23.524], [6.787, 8.376, 23.9], [3.394, 9.198, 16.74], [8.494, 1.082, 14.354], [3.283, 5.936, 23.947], [8.56, -0.944, 18.224], [6.496, 9.277, 16.354], [5.12, 2.995, 19.827], [6.939, 0.221, 18.014], [3.305, 5.718, 18.138], [10.28, 0.682, 23.948], [3.282, 4.493, 22.422], [8.533, 5.607, 22.136], [2.47, 1.302, 13.874], [1.429, 3.028, 19.898], [8.531, 0.36, 22.135], [1.419, 8.211, 16.367], [1.519, 6.785, 17.685], [3.286, 8.379, 23.899], [-0.215, 5.934, 23.952], [5.148, 9.574, 18.27], [8.418, 8.319, 19.842], [5.039, 8.327, 21.942], [5.032, 0.356, 22.138], [6.802, 4.195, 20.217], [8.535, 7.08, 23.525], [6.781, 4.492, 22.426], [-0.199, 4.369, 20.169], [4.837, 8.523, 14.787], [3.281, -0.757, 22.421], [6.771, 3.125, 23.902], [1.538, 8.328, 21.938], [3.544, 5.052, 16.187], [5.028, 1.831, 23.527], [6.713, 7.143, 19.69], [10.115, -0.999, 20.27], [5.053, 8.254, 19.881], [8.522, 3.079, 21.944], [6.785, 5.933, 23.953], [1.528, 3.078, 21.941], [-0.098, 5.354, 18.27], [10.273, 3.125, 23.898], [3.277, 3.128, 23.899], [1.119, 5.177, 13.947], [10.195, 5.799, 14.809], [3.954, 4.518, 13.349], [8.445, 2.941, 16.035], [10.242, 4.808, 16.304], [1.794, 5.34, 9.201], [6.548, -0.147, 14.352], [6.694, 4.196, 16.233], [4.312, 1.691, 18.331], [4.764, 1.619, 13.87], [-0.175, 7.503, 15.423], [8.696, 4.122, 18.165], [2.675, 9.823, 14.07], [1.698, 1.341, 18.868], [2.717, 4.655, 14.669], [2.374, 2.025, 12.081], [4.859, 2.972, 16.403], [8.786, 4.803, 14.079], [10.153, 1.809, 20.154], [1.121, -0.692, 17.574], [1.831, 3.648, 9.969], [4.997, 3.159, 12.837], [6.881, 5.578, 18.097]]}, "notes_on_the_results": {"known_limit": "Where our DFT code holds a lanthanide's 4f shell in the core, it uses pslibrary's PAW files with an added f projector. That projector was set by agreement with VASP, so a repeat in VASP isn't wholly independent. "}, "run_times": ["melt and quench of 2 cells with the learned potential PET-MAD, 64 runs (166 atoms): 2,433 to 7,972 s each on 4 vCPUs (AMD EPYC, Intel Xeon).", "r²SCAN relaxation in our DFT code, 128 runs (166 atoms): 126 to 1,040 s each on 16 vCPUs (AMD EPYC, Intel Xeon).", "HSE06 single point in our DFT code, 4 runs (166 atoms): 474 to 921 s each on 16 vCPUs (AMD EPYC)."]}